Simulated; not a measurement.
{"formula": "Cs2NbSeS2", "space_group": "C2/m", "property": "band gap", "method": {"name": "HSE06, without phonons or spin–orbit coupling, but for the values that name the coupling", "program": "dft", "known_error": "In our tests on 150 semiconductors to which it gave 1 to 4 eV, HSE06 missed the measured gap by 0.3 eV on average, and was up to about 1 eV too narrow in ionic ones."}, "notes": ["HSE06's band edges were sought on its k-mesh, at points where the ground state's bands lie at or near their edges, and where its own levels pointed to a narrower gap. So a place that symmetry doesn't fix is usually taken from those bands, and is only rough.", "Coordinates of k are in the reciprocal axes of the conventional cell."], "values": {"band_gap_eV": 1.82, "gap_type": "indirect", "valence_top_at": "zone-boundary point k = (0.5, 0.5, −0.5)", "conduction_bottom_at": "Γ", "least_direct_gap_eV": 2.07, "least_direct_gap_at": "near k = (0, 0.33, 0)", "band_gap_with_spin_orbit_eV": 1.82}, "structure": {"cell": {"a": 14.161, "b": 7.38, "c": 10.25, "beta": 126.03}, "sites": [["Cs", "4i", 0.0755, 0, 0.3536], ["Cs", "4i", 0.2825, 0, 0.1734], ["Nb", "4i", 0.3941, 0, 0.8351], ["Se", "4i", 0.3963, 0, 0.6019], ["S", "4g", 0, 0.2458, 0], ["S", "4i", 0.2124, 0, 0.7774]], "relaxed_in": "r²SCAN+rVV10", "starting_structure": "a calculated one from the Open Quantum Materials Database"}, "ground_state": {"method": "r²SCAN+rVV10", "program": "dft", "energy_above_hull_meV_per_atom": 32, "band_gap_eV": 1.11, "magnetic_order": "none"}, "notes_on_the_results": {"notes": ["Spin–orbit coupling doesn't change the gap in r²SCAN on this structure, and so is taken not to change HSE06's."]}, "run_times": {"this_property": ["HSE06 single point with band energies (12 atoms, 36 k-points, bands at 4 k-points): 47 s on 16 vCPUs (Intel Xeon).", "r²SCAN single point, 2 runs (12 atoms): 14 s (3×3×3 k-mesh) and 33 s (100 k-points) on 4 vCPUs (Intel Xeon).", "r²SCAN single point with band energies (12 atoms, 3×3×3 k-mesh, bands at 66 k-points): 23 s on 16 vCPUs (Intel Xeon).", "r²SCAN single point with band energies, 2 runs (12 atoms, 3×3×3 k-mesh): 20 s (bands at 15 k-points) and 28 s (bands at 35 k-points) on 4 vCPUs (Intel Xeon).", "r²SCAN+SOC single point with band energies (12 atoms, 3×3×3 k-mesh, with a search for the band edges over many further k-points): 31 s on 16 vCPUs (Intel Xeon).", "Together these used 33 vCPU-minutes.", "Of these, the runs added for a study of the band edges with spin–orbit coupling (methods run: r²SCAN, r²SCAN+SOC) used 21 vCPU-minutes.", "A calculation may also rest on runs that weren't added for it."]}}